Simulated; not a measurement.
{"formula": "K2NaCo(CN)6", "space_group": "P2_1/c", "property": "band gap", "method": {"name": "HSE06, without phonons or spin–orbit coupling, but for the values that name the coupling", "program": "dft", "known_error": "In our tests on eight compounds of Cr, Fe, Co or Ni without moments, HSE06's gap was always wider than the measured one, by 0.5 to 2.3 eV, about as much as it lay above plain r²SCAN's."}, "notes": ["If this gap lies between the filled and the empty d levels of Co, HSE06 may overstate it, since in pyrite it sets such levels over 1 eV farther apart than GW does (Zhang and Jiang, 2021, Front. Chem. 9, 747972).", "Coordinates of k are in the reciprocal axes of the conventional cell.", "The remaining notes are on the crystal's structure and ground state.", "r²SCAN puts the magnetic metals Cr, Fe and Co too low in energy beside many of their compounds, so this crystal's energy above the hull may be too high."], "structure": {"cell": {"a": 6.997, "b": 7.516, "c": 12.257, "beta": 123.5}, "sites": [["K", "4e", 0.2159, 0.0819, 0.7454], ["Na", "2a", 0, 0, 0], ["Co", "2d", 0.5, 0, 0.5], ["C", "4e", 0.2429, 0.1314, 0.4616], ["C", "4e", 0.324, 0.7084, 0.9511], ["C", "4e", 0.4161, 0.0282, 0.3273], ["N", "4e", 0.0803, 0.2115, 0.4351], ["N", "4e", 0.2094, 0.6653, 0.4193], ["N", "4e", 0.3616, 0.0488, 0.2198]], "relaxed_in": "r²SCAN", "starting_structure": "a measured one from the Crystallography Open Database"}, "values": {"band_gap_eV": 6.86, "gap_type": "direct", "valence_top_at": "Γ", "conduction_bottom_at": "Γ", "least_direct_gap_eV": 6.86, "band_gap_with_spin_orbit_eV": 6.85}, "ground_state": {"method": "r²SCAN", "program": "dft", "energy_above_hull_meV_per_atom": 61, "band_gap_eV": 4.84, "magnetic_order": "none"}, "notes_on_the_results": {"notes": ["The conduction bands are as low at the zone-boundary point k = (0.5, 0.5, −0.5), to within 0.01 eV.", "The gap with spin–orbit coupling is HSE06's, less the 0.01 eV that the coupling takes from the gap in r²SCAN on this structure."]}, "run_times": {"this_property": ["HSE06 single point with band energies (32 atoms, 12 k-points, bands at 6 k-points): 41 s on 16 vCPUs (AMD EPYC).", "r²SCAN+SOC single point with band energies (32 atoms, 24 k-points, with a search for the band edges over many further k-points): 28 s on 16 vCPUs (AMD EPYC).", "Together these used 18 vCPU-minutes.", "Of these, the runs added for a study of the band edges with spin–orbit coupling (methods run: r²SCAN+SOC) used 7.5 vCPU-minutes.", "A calculation may also rest on runs that weren't added for it."]}}